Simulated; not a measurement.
{"formula": "LaZn3Ga3", "space_group": "P2_1/m", "property": "electric field gradients and quadrupole couplings", "method": {"name": "r²SCAN", "program": "dft", "known_error": "In our tests on 74 crystals, 83 quadrupole couplings of various elements lay typically 10% from the measured ones, and within 25% four times in five, though small ones can be far off."}, "notes": ["The gradients are for atoms at rest. Vzz is the tensor's principal value of largest size. A coupling is the size of eQVzz/h, for the isotope's tabulated quadrupole moment Q (Stone, IAEA, INDC(NDS)-0833, 2021). A site's number counts its element's sites in the structure's order."], "caution": "Some of these results are doubtful; see the notes after them.", "values": {"sites": {"La": {"Vzz_1e21_V_per_m2": -3.0, "asymmetry": 0.81, "isotope": "139La", "quadrupole_coupling_size_MHz": 15.0, "highest_NQR_line_MHz": 2.98}, "Zn1": {"Vzz_1e21_V_per_m2": 3.39, "asymmetry": 0.41, "isotope": "67Zn", "quadrupole_coupling_size_MHz": 10.0, "highest_NQR_line_MHz": 2.91}, "Zn2": {"Vzz_1e21_V_per_m2": 2.33, "asymmetry": 0.25, "isotope": "67Zn", "quadrupole_coupling_size_MHz": 6.86, "highest_NQR_line_MHz": 2.03}, "Zn3": {"Vzz_1e21_V_per_m2": 3.34, "asymmetry": 0.75, "isotope": "67Zn", "quadrupole_coupling_size_MHz": 9.85, "highest_NQR_line_MHz": 2.72}, "Ga1": {"Vzz_1e21_V_per_m2": 5.67, "asymmetry": 0.54, "Vzz_axis": "along its bonds to Ga and Zn", "isotope": "69Ga", "quadrupole_coupling_size_MHz": 23.5, "highest_NQR_line_MHz": 12.3}, "Ga2": {"Vzz_1e21_V_per_m2": -5.25, "asymmetry": 1.0, "isotope": "69Ga", "quadrupole_coupling_size_MHz": 21.7, "highest_NQR_line_MHz": 12.5}, "Ga3": {"Vzz_1e21_V_per_m2": 4.97, "asymmetry": 0.85, "Vzz_axis": "at 57° to its shortest bond (to Zn)", "isotope": "69Ga", "quadrupole_coupling_size_MHz": 20.6, "highest_NQR_line_MHz": 11.5}}}, "structure": {"cell": {"a": 7.179, "b": 4.309, "c": 9.156, "beta": 112.34}, "sites": [["La", "2e", 0.137, 0.25, 0.2397], ["Zn", "2e", 0.2422, 0.25, 0.8794], ["Zn", "2e", 0.4562, 0.25, 0.6781], ["Zn", "2e", 0.5566, 0.25, 0.1677], ["Ga", "2e", 0.0412, 0.25, 0.5809], ["Ga", "2e", 0.6379, 0.25, 0.4852], ["Ga", "2e", 0.7174, 0.25, 0.9555]], "relaxed_in": "r²SCAN", "starting_structure": "a calculated one from the Alexandria database"}, "ground_state": {"method": "r²SCAN", "program": "dft", "energy_above_hull_meV_per_atom": 65, "magnetic_order": "none"}, "notes_on_the_results": {"notes": ["By Löwdin's projections, Ga1's p orbital along the axis of Vzz holds 0.79 electrons, and the two across it 0.83 each on average; Ga2's p orbital along the axis of Vzz holds 0.99 electrons, and the two across it 0.78 each on average; Ga3's p orbital along the axis of Vzz holds 0.96 electrons, and the two across it 1.06 each on average. These counts move charge from anions to cations, so they compare only between sites with like neighbours, and to about 0.03 electron. In our tests such counts followed large changes of a gradient, but not always those of about 10%.", "At La, Zn1, Zn2 and Zn3, a coarser mesh of k-points may change the gradient by up to a quarter, or by 0.04 × 10²¹ V/m² where it is small.", "Where the asymmetry is near 1, Vzz's sign and axis say little."]}, "run_times": {"this_property": ["r²SCAN single point with electric field gradients, 2 runs (14 atoms): 15 s (324 k-points) and 34 s (700 k-points) on 16 vCPUs (AMD EPYC).", "r²SCAN single point (14 atoms, 324 k-points): 27 s on 16 vCPUs (AMD EPYC).", "Together these used 20 vCPU-minutes."]}}